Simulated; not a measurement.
{"formula": "CuZn2InSe4", "space_group": "I-42m", "property": "vacancy", "of": {"defect": "Cu vacancy", "charge": 0}, "method": {"name": "r²SCAN supercell, relaxed in a fixed cell", "program": "dft", "known_error": "In 25 pure metals the vacancy's energy was 0.3 eV from the measured one on average and up to 1.1 eV off, and five vacancies other than O's in compounds with a gap were 0.2 to 1.1 eV too low; no alloy or metallic compound was checked, and of magnetic compounds only two oxides, whose O vacancies were 0.3 and 0.9 eV too high."}, "notes": ["It is in a supercell of 64 atoms that repeats every 11.5 Å.", "In the compound the chemical potential of Cu is at most its element's, and wherever it is lower, the vacancy costs less by as much.", "This functional tends to spread holes that may really be localised, with a distortion and a deep level, and no starting structure was made to localise a single one.", "Only the neutral defect was calculated, though in a crystal with a gap a charged one may cost less.", "The remaining notes are on the crystal's structure and ground state.", "r²SCAN puts Cu's and Ag's filled d levels too high, so such a compound's gap is typically 0.6 to 1.1 eV too narrow, and can close."], "caution": "Some of these results are doubtful; see the notes after them.", "values": {"formation_energy_with_its_atom_put_in_its_element_eV": 0.54, "the_same_with_no_atom_moved_eV": 0.73, "element_as": "fcc Cu (space group Fm-3m)", "change_of_net_moment_muB": null}, "structure": {"cell": {"a": 5.735, "c": 11.497}, "sites": [["Cu", "2a", 0, 0, 0], ["Zn", "4d", 0, 0.5, 0.25], ["In", "2b", 0, 0, 0.5], ["Se", "8i", 0.2356, 0.2356, 0.1284]], "relaxed_in": "r²SCAN", "starting_structure": "a calculated one from the Materials Project"}, "ground_state": {"method": "r²SCAN", "program": "dft", "energy_above_hull_meV_per_atom": 5, "magnetic_order": "none"}, "notes_on_the_results": {"notes": ["Relaxing moves the nearest atoms: 4 Se by 0.09 Å inwards.", "It has no moment in this cell, where both spins share an odd number of electrons equally, though a lone vacancy would have at least one unpaired. The crystal's gap in r²SCAN is 0.71 eV, and the vacancy leaves 1.0 holes in the valence band or near it. Electrons or holes crowd the band of so small a cell, and an estimate of that, 0.15 eV, has been taken off the energy. Even so, the vacancy's energy can lie 0.5 eV from a lone one's.", "A learned potential (PET-OMat) gave DFT its first guess, and found no other low minimum by pushing the atoms around this vacancy. Two further starting structures for DFT had a new bond between two of the vacancy's anions. Those gave no clearly lower form."]}, "run_times": {"this_property": ["The learned potential PET-OMat, relaxations of a supercell with a vacancy (63 atoms, 1 defect position): 21 s on 16 vCPUs (Intel Xeon).", "r²SCAN relaxation in a fixed cell, 4 runs (9 k-points): from 46 s (64 atoms, 4 steps) to 2.1 min (63 atoms, 7 steps) on 16 vCPUs (Intel Xeon), summing to 5.1 min.", "r²SCAN single point, 8 runs (63 atoms): from 12 s (9 k-points) to 2.5 min (32 k-points) on 16 vCPUs, summing to 8.6 min.", "r²SCAN single point (8 atoms, 72 k-points): 11 s on 4 vCPUs (Intel Xeon).", "Together these used 3.8 vCPU-hours.", "Its runs, timed or not, include those on the perfect crystal, but not any shared ones behind its element's energy."]}}